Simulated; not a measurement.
{"material": "amorphous La₀.₉Si₀.₁O₁.₅₅ on GaAs", "family": "amorphous insulators on silicon, germanium and other cubic channels", "design": {"channel": "GaAs", "host": "La", "guest": "Si", "share": 0.1, "nitrogen": 0}, "what": "one cell of amorphous La₀.₉Si₀.₁O₁.₅₅", "formula": "La34O59Si4", "method": "Quenched from the melt with the learned potential PET-MAD, which also gave the vibrations, and relaxed with its cell in r²SCAN (our DFT code). The gap with vibrations is from one snapshot, so its difference from the gap at rest is noisy. A gap is at Γ. It passes over one filled level for every 20 anions, and up to as many empty ones that are spread over fewer than ten atoms. The optical permittivity is from r²SCAN in VASP.", "check_against_measurements": {"summary": "This method failed its check, against internal photoemission from one group on 12 channels and photoemission from seven groups on silicon. Between channels, a change in the insulator's conduction edge over the channel's valence edge was 0.68 eV off (root mean square), where 0.5 was allowed and predicting no change gives 0.70. A change of insulator was 0.69 eV off for electrons, against 0.64, and 0.87 for holes, against 0.92. Without silica, both were about twice as far off as predicting no change. Against internal photoemission, the conduction edges of insulators other than silica lay 0.5 eV too low on silicon, on average, and 0.5 eV too high on germanium. Barriers for holes were 0.7 eV too high on average, and Al₂O₃'s and HfO₂'s on silicon 0.9 to 2.3 eV too high. Nine of the alloy channels weren't compared, SiGe among them. The channel's gap, which the barrier for electrons subtracts, is unchecked, as are the density, the permittivity and the bonds.", "properties": {}}, "caveats": ["By our own rule, a cell is partly crystallised if its cations' strongest Bragg peak is over half a perfect crystal's. Glassy ones have 0.15 to 0.4 of it, and some lie between.", "The hybrid's gaps of these glasses can miss those of real films by about 2 eV either way. Silica's is 9.9 eV against a measured 8.9 (Afanas'ev and Stesmans, 2000)."], "quench_ps": 13.8, "partly_crystallised": false, "density_g_cm3": 5.787, "optical_permittivity_zz": 3.951, "gap_ev": {"r2scan": 3.702, "hse06": 4.695, "dielectric_dependent_pbe0": 5.465, "dielectric_dependent_pbe0_with_vibrations": 5.181}, "cations": {"La": {"anions_around": 6.353, "median_bond_angstrom": 2.476}, "Si": {"anions_around": 4.0, "median_bond_angstrom": 1.635}}, "largest_force_left_ev_angstrom": 0.047, "structure_from_learned_potential": {"lattice_angstrom": [[11.745, 0.0, 0.0], [0.0, 11.745, 0.0], [0.0, 0.0, 11.745]], "sites_fractional": [["La", 0.8364, 0.1716, 0.8551], ["O", 0.593, 0.6222, 0.8028], ["O", 0.0405, 0.492, 0.4057], ["Si", 0.317, 0.5002, 0.4467], ["La", 0.8795, 0.8292, 0.2533], ["La", 0.6604, 0.9657, 0.0398], ["La", 0.7292, 0.4274, 0.7301], ["La", 0.131, 0.6557, 0.328], ["O", 0.2827, 0.4933, 0.3104], ["O", 0.2614, 0.1249, 0.3774], ["O", 0.9656, 0.993, 0.3433], ["La", 0.4991, 0.6127, 0.2657], ["O", 0.7443, 0.1525, 0.0361], ["O", 0.843, 0.5928, 0.8366], ["O", 0.8756, 0.7707, 0.6972], ["La", 0.6547, 0.0487, 0.6579], ["La", 0.1536, 0.9662, 0.3105], ["O", 0.984, 0.2122, 0.9971], ["La", 0.1379, 0.7251, 0.0187], ["Si", 0.2611, 0.407, 0.8259], ["O", 0.5015, 0.1307, 0.7409], ["O", 0.1898, 0.019, 0.842], ["O", 0.2601, 0.6132, 0.5041], ["O", 0.7498, 0.8095, 0.4376], ["La", 0.8867, 0.2104, 0.5245], ["La", 0.8914, 0.1426, 0.1746], ["O", 0.5119, 0.2161, 0.4049], ["O", 0.0413, 0.6999, 0.841], ["La", 0.144, 0.0778, 0.661], ["La", 0.1859, 0.1451, 0.9932], ["La", 0.3981, 0.8633, 0.1466], ["O", 0.4548, 0.5055, 0.4476], ["Si", 0.625, 0.8255, 0.4958], ["O", 0.9857, 0.5945, 0.6499], ["La", 0.4496, 0.6535, 0.9359], ["La", 0.3815, 0.9658, 0.8218], ["O", 0.5289, 0.7343, 0.4547], ["La", 0.9246, 0.9095, 0.5405], ["O", 0.7703, 0.9867, 0.2039], ["O", 0.2717, 0.3865, 0.5101], ["La", 0.0788, 0.4227, 0.6156], ["O", 0.1433, 0.8935, 0.5737], ["O", 0.4582, 0.3133, 0.0997], ["O", 0.0842, 0.2386, 0.5462], ["O", 0.7424, 0.2491, 0.2731], ["La", 0.3881, 0.1671, 0.2167], ["La", 0.5049, 0.613, 0.6251], ["O", 0.7242, 0.9927, 0.8347], ["O", 0.338, 0.0389, 0.6218], ["O", 0.2955, 0.821, 0.3207], ["O", 0.7737, 0.0545, 0.494], ["O", 0.0704, 0.8039, 0.1906], ["La", 0.3614, 0.883, 0.5038], ["O", 0.8537, 0.6296, 0.2672], ["La", 0.9855, 0.4221, 0.9535], ["La", 0.7132, 0.7819, 0.8203], ["O", 0.538, 0.3735, 0.6431], ["O", 0.826, 0.4027, 0.488], ["O", 0.7512, 0.2245, 0.6751], ["O", 0.6554, 0.486, 0.2801], ["O", 0.78, 0.7995, 0.0192], ["O", 0.5747, 0.763, 0.1803], ["O", 0.2941, 0.2962, 0.7502], ["O", 0.3725, 0.4578, 0.8922], ["O", 0.8359, 0.4404, 0.0863], ["La", 0.2898, 0.4464, 0.0969], ["O", 0.51, 0.8524, 0.9419], ["La", 0.6493, 0.0732, 0.3389], ["La", 0.1569, 0.2966, 0.3563], ["O", 0.6373, 0.8244, 0.6348], ["La", 0.8792, 0.4278, 0.2861], ["O", 0.3314, 0.6628, 0.1096], ["La", 0.7357, 0.6263, 0.0973], ["O", 0.2504, 0.0126, 0.1432], ["O", 0.9765, 0.2555, 0.3129], ["O", 0.3836, 0.1172, 0.9564], ["La", 0.4006, 0.2296, 0.5785], ["O", 0.939, 0.3579, 0.7685], ["O", 0.1831, 0.358, 0.9313], ["La", 0.6253, 0.3827, 0.4478], ["O", 0.1061, 0.5419, 0.0802], ["O", 0.5609, 0.5437, 0.0693], ["O", 0.6828, 0.5624, 0.5715], ["Si", 0.9359, 0.6618, 0.7608], ["O", 0.2207, 0.2733, 0.1649], ["O", 0.6758, 0.3302, 0.893], ["La", 0.1938, 0.7224, 0.6994], ["O", 0.9462, 0.0638, 0.6672], ["O", 0.5605, 0.949, 0.475], ["La", 0.4829, 0.2701, 0.8738], ["O", 0.2003, 0.508, 0.7547], ["O", 0.378, 0.7785, 0.667], ["La", 0.6538, 0.3418, 0.1033], ["O", 0.2749, 0.7612, 0.8815], ["O", 0.5162, 0.0189, 0.1888], ["La", 0.8502, 0.6203, 0.4868], ["O", 0.9904, 0.7554, 0.4237]]}, "structure_after_r2scan": {"lattice_angstrom": [[12.185, 0.261, 0.099], [0.261, 11.835, 0.08], [0.099, 0.08, 11.506]], "sites_fractional": [["La", 0.845, 0.1676, 0.8467], ["O", 0.5909, 0.6325, 0.8184], ["O", 0.03, 0.4811, 0.4085], ["Si", 0.3089, 0.4939, 0.4471], ["La", 0.8887, 0.8284, 0.2527], ["La", 0.6641, 0.972, 0.0284], ["La", 0.751, 0.4342, 0.7316], ["La", 0.1192, 0.6368, 0.3219], ["O", 0.2795, 0.4925, 0.3077], ["O", 0.2674, 0.1348, 0.3856], ["O", 0.9734, 0.9913, 0.346], ["La", 0.4938, 0.5973, 0.2607], ["O", 0.7516, 0.153, 0.0284], ["O", 0.8478, 0.594, 0.8505], ["O", 0.8887, 0.7706, 0.7042], ["La", 0.6545, 0.0535, 0.6495], ["La", 0.1588, 0.9645, 0.3102], ["O", 0.9903, 0.2138, 0.0025], ["La", 0.1444, 0.7199, 0.0208], ["Si", 0.2616, 0.4118, 0.8213], ["O", 0.4936, 0.141, 0.7126], ["O", 0.2013, 0.0358, 0.8467], ["O", 0.2377, 0.6011, 0.5011], ["O", 0.753, 0.8105, 0.4373], ["La", 0.8863, 0.2065, 0.5184], ["La", 0.8871, 0.1455, 0.1718], ["O", 0.515, 0.2022, 0.417], ["O", 0.0446, 0.6814, 0.8458], ["La", 0.136, 0.0648, 0.6624], ["La", 0.1917, 0.1615, 0.9961], ["La", 0.4114, 0.869, 0.153], ["O", 0.442, 0.4988, 0.4552], ["Si", 0.6286, 0.8228, 0.4906], ["O", 0.9735, 0.5778, 0.6559], ["La", 0.4419, 0.6666, 0.9333], ["La", 0.3891, 0.9998, 0.8293], ["O", 0.5459, 0.7235, 0.4574], ["La", 0.9284, 0.9059, 0.5425], ["O", 0.7776, 0.9828, 0.1953], ["O", 0.2633, 0.3769, 0.5016], ["La", 0.082, 0.4162, 0.6175], ["O", 0.1311, 0.8904, 0.5733], ["O", 0.4596, 0.3364, 0.1528], ["O", 0.0784, 0.233, 0.5466], ["O", 0.7367, 0.2465, 0.2793], ["La", 0.3903, 0.17, 0.2177], ["La", 0.5219, 0.6028, 0.6283], ["O", 0.7177, 0.9951, 0.8266], ["O", 0.3297, 0.021, 0.6242], ["O", 0.3052, 0.8327, 0.3285], ["O", 0.776, 0.0554, 0.4895], ["O", 0.0767, 0.8086, 0.1933], ["La", 0.376, 0.8658, 0.5082], ["O", 0.8518, 0.6327, 0.2568], ["La", 0.9858, 0.4204, 0.962], ["La", 0.7147, 0.7717, 0.8038], ["O", 0.5649, 0.4013, 0.6535], ["O", 0.8055, 0.4004, 0.4967], ["O", 0.7529, 0.2215, 0.6748], ["O", 0.655, 0.4838, 0.2919], ["O", 0.7627, 0.7992, 0.0063], ["O", 0.569, 0.7507, 0.1822], ["O", 0.298, 0.3054, 0.7395], ["O", 0.3687, 0.4635, 0.8841], ["O", 0.8305, 0.432, 0.0878], ["La", 0.2946, 0.4482, 0.0978], ["O", 0.4904, 0.8681, 0.9525], ["La", 0.653, 0.0656, 0.3318], ["La", 0.1447, 0.3004, 0.3488], ["O", 0.6304, 0.8405, 0.6322], ["La", 0.8618, 0.4295, 0.2894], ["O", 0.3325, 0.6622, 0.1096], ["La", 0.7267, 0.6317, 0.093], ["O", 0.2591, 0.02, 0.1443], ["O", 0.9701, 0.259, 0.3065], ["O", 0.3894, 0.155, 0.9499], ["La", 0.3711, 0.2021, 0.5545], ["O", 0.9389, 0.3511, 0.7803], ["O", 0.1836, 0.368, 0.9297], ["La", 0.6164, 0.3642, 0.4484], ["O", 0.1107, 0.546, 0.1092], ["O", 0.5636, 0.5401, 0.0698], ["O", 0.7128, 0.6027, 0.6172], ["Si", 0.9394, 0.6552, 0.7686], ["O", 0.2262, 0.2772, 0.1645], ["O", 0.6704, 0.3383, 0.8896], ["La", 0.1938, 0.7115, 0.6945], ["O", 0.946, 0.0628, 0.6717], ["O", 0.558, 0.9403, 0.4545], ["La", 0.4965, 0.2969, 0.8285], ["O", 0.1956, 0.5089, 0.7475], ["O", 0.3773, 0.7401, 0.6589], ["La", 0.6469, 0.3456, 0.0971], ["O", 0.2667, 0.7495, 0.8754], ["O", 0.5245, 0.025, 0.1805], ["La", 0.8496, 0.6203, 0.4887], ["O", 0.9843, 0.7466, 0.4254]]}, "run_times": ["r²SCAN and HSE06 on the channel's crystal in our DFT code (8 atoms): 46 s on 16 vCPUs (Intel Xeon).", "melt, quench and vibrations of the glass with PET-MAD, 6 runs (97 atoms): 786 to 857 s each on 4 vCPUs (Intel Xeon).", "r²SCAN relaxation of the glass in our DFT code, 6 runs (97 atoms): 129 to 767 s each on 16 vCPUs (AMD EPYC, Intel Xeon).", "levels of the glass in our DFT code, once with HSE06 and twice with dielectric-dependent PBE0, 6 runs (97 atoms): 252 to 488 s each on 16 vCPUs (AMD EPYC, Intel Xeon).", "melt and quench of the insulator on the channel with PET-MAD, 10 runs (220 atoms): 1,036 to 1,481 s each on 16 vCPUs (AMD EPYC).", "r²SCAN relaxation of the stack in our DFT code, 10 runs (220 atoms): 282 to 571 s each on 16 vCPUs (AMD EPYC, Intel Xeon)."]}